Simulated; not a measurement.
{"formula": "Pb4O(BO3)(PO4)", "space_group": "P2_1/c", "property": "effective masses", "method": {"name": "r²SCAN without spin–orbit coupling or phonons, as the bare bands' conductivity masses, averaged over each edge's carriers at 300 K", "program": "The DFT code and BoltzTraP2 26.3.1"}, "notes": ["A carrier's mass is the harmonic mean over directions.", "The distance to the next band is the least at one k-point, among the states within 0.1 eV of the edge.", "Spin–orbit coupling on its heavy atoms can change the masses markedly.", "Coordinates of k are in the reciprocal axes of the conventional cell.", "The remaining notes are on the crystal's structure and ground state.", "The gap in r²SCAN is typically 20 to 30% too narrow, by our tests.", "With spin–orbit coupling a gap in r²SCAN is usually too narrow, so it needn't be nearer the real one than the gap without."], "caution": "Some of these results are doubtful; see the notes after them.", "structure": {"cell": {"a": 10.202, "b": 7.029, "c": 13.004, "beta": 112.93}, "sites": [["Pb", "4e", 0.0465, 0.1966, 0.4247], ["Pb", "4e", 0.2594, 0.0086, 0.7938], ["Pb", "4e", 0.2724, 0.5085, 0.7688], ["Pb", "4e", 0.3662, 0.7278, 0.0674], ["B", "4e", 0.0398, 0.7396, 0.3585], ["P", "4e", 0.3974, 0.2503, 0.1031], ["O", "4e", 0.0251, 0.126, 0.5983], ["O", "4e", 0.0347, 0.0973, 0.2123], ["O", "4e", 0.1851, 0.7484, 0.8859], ["O", "4e", 0.2098, 0.7202, 0.1639], ["O", "4e", 0.2941, 0.0821, 0.0917], ["O", "4e", 0.3242, 0.1093, 0.5055], ["O", "4e", 0.4323, 0.1417, 0.7141], ["O", "4e", 0.4627, 0.6767, 0.4022]], "relaxed_in": "r²SCAN", "starting_structure": "a measured one from the Crystallography Open Database"}, "values": {"electron_mass_mₑ": 0.9, "electron_masses_by_direction_mₑ": {"at 2° from the normal to the bc plane": 0.49, "at 2° from c": 1.1, "along b": 3.2}, "electron_density_of_states_mass_mₑ": 1.1, "effective_density_of_conduction_states_at_300_K_per_cm3": 2.9e+19, "conduction_bottom_at": "Γ", "distance_to_the_next_conduction_band_eV": 0.24, "hole_mass_mₑ": 4.7, "hole_masses_by_direction_mₑ": {"at 7° from a": 2.9, "along b": 6.5, "at 7° from the normal to the ab plane": 7.0}, "hole_density_of_states_mass_mₑ": 6.2, "effective_density_of_valence_states_at_300_K_per_cm3": 3.8e+20, "valence_top_at": "near k = (0.5, 0.24, 0)", "distance_to_the_next_valence_band_eV": 0.0}, "ground_state": {"method": "r²SCAN", "program": "dft", "energy_above_hull_meV_per_atom": 0, "magnetic_order": "none"}, "notes_on_the_results": {"notes": ["The remaining notes are on the crystal's structure and ground state.", "The ground state's band edges weren't searched for again with spin–orbit coupling, so its gap with that may be too wide."], "on_the_method": {"known_error": "We have no test on bands as narrow as its holes', whose masses depend strongly on the functional, and whose real carriers often hop as small polarons."}}, "run_times": {"this_property": ["r²SCAN single point with band energies, 7 runs (56 atoms, 12 k-points): from 11 s (bands at 1 k-point) to 4.5 min (bands at 320 k-points) on 16 vCPUs (AMD EPYC), summing to 11 min.", "BoltzTraP2, band interpolation and Boltzmann transport (56 atoms, 11 bands, 489 irreducible k-points): 13 s on 4 vCPUs (AMD EPYC).", "Together these used 2.8 vCPU-hours."]}}